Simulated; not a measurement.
{"formula": "La2Ni6ZnGe", "space_group": "C2/m", "property": "Bader charges", "method": {"name": "r²SCAN, with Bader's analysis of the density", "program": "our DFT code", "known_error": "In our tests on over 100 crystals, our DFT code's and VASP's mean charges of an element differed by 0.01 e in the median, and by about 0.3 e at most, in perchlorates, where our DFT code's match a calculation with all the electrons."}, "notes": ["Sites are numbered by element in the order of the structure's list, and are given only where an element's atoms differ by 0.05 e or more.", "A Bader charge is not an oxidation state: in a salt it's usually smaller, and in an alloy it also counts how the atoms share the space.", "Our own script averages the atoms' charges, and gives any maximum of the density on a bond between two like atoms of a non-metal or metalloid to those atoms.", "Electrons between the atoms, as in an electride, count as an atom's unless the density has a maximum there."], "values": {"mean_charges_e": {"La": 1.51, "Ni": -0.43, "Zn": -0.12, "Ge": -0.33}, "charges_of_unlike_sites_e": {"Ni1": -0.33, "Ni2": -0.48}, "mean_basin_volumes_Å3": {"La": 21.9, "Ni": 14.9, "Zn": 15.6, "Ge": 18.1}}, "structure": {"cell": {"a": 11.525, "b": 4.948, "c": 8.064, "beta": 133.44}, "sites": [["La", "4i", 0.2545, 0, 0.8036], ["Ni", "4i", 0.2482, 0, 0.4139], ["Ni", "8j", 0.0216, 0.2447, 0.2786], ["Zn", "2a", 0, 0, 0], ["Ge", "2d", 0, 0.5, 0.5]], "relaxed_in": "r²SCAN", "starting_structure": "a calculated one from the Alexandria database"}, "ground_state": {"method": "r²SCAN", "program": "our DFT code", "energy_above_hull_meV_per_atom": 74, "magnetic_order": "none"}, "run_times": {"this_property": ["Our DFT code, r²SCAN single point with Bader charges (10 atoms, 560 k-points): 15 s on 16 vCPUs (AMD EPYC)."]}}